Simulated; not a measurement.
{"formula": "CuVO3", "space_group": "R-3", "property": "point defect", "of": {"defect": "interstitial Cu"}, "method": {"name": "HSE06 supercell at one k-point, with the atoms held where r²SCAN left them after a search in PBEsol, and corrected for its size", "program": "VASP 6.6.1, with our DFT code for the band gap and the permittivities, and pydefect 0.10.1 for the correction", "known_error": "This sort of defect wasn't checked systematically, but donors' levels deeper than 0.1 eV were 0.3 eV from measured ones on average, and anion vacancies' 0.5 eV."}, "notes": ["Charges from +3 to −1 were calculated, in a supercell of 80 atoms whose images lie 9.9 Å apart. There, at one mean-value k-point, away from Γ, VASP relaxed eleven defect structures with PBEsol, and then, with r²SCAN, the best at each charge that the defect held. A relaxation stops, often at its first step in the second functional, once it is predicted to gain under 4 meV more in the first or 8 meV in the second, and that gain is counted. One that runs out of steps may have up to 50 meV left. The size correction (after Kumagai and Oba) uses a static permittivity of 17 to 46 by axis.", "Where Cu has a partly filled d or f shell, its levels are less sure, since its structures and spins are r²SCAN's, and a hybrid too can misplace such a shell.", "Each charge's spin was chosen in PBEsol, at a k-point that splits degenerate levels, so a higher one may be the true one. Only its likeliest places were calculated, so a lower one may have been missed. Only the nearest neighbours are listed, so longer bonds may be left out.", "The remaining notes are on the crystal's structure and ground state.", "r²SCAN puts Cu's and Ag's filled d levels too high, so such a compound's gap is typically 0.8 to 1.5 eV too narrow, and can close."], "caution": "Some of these results are doubtful; see the notes after them.", "structure": {"cell": {"a": 4.929, "c": 14.059}, "sites": [["Cu", "6c", 0, 0, 0.1415], ["V", "6c", 0, 0, 0.3552], ["O", "18f", 0.0078, 0.37, 0.9237]], "relaxed_in": "r²SCAN", "starting_structure": "a calculated one from the Materials Project"}, "values": {"host_band_gap_eV": 1.45, "stable_charges": [1, 0], "transition_levels": [{"charges": "+1/0", "above_valence_band_eV": 0.57, "below_conduction_band_eV": 0.88}]}, "ground_state": {"method": "r²SCAN", "program": "our DFT code", "energy_above_hull_meV_per_atom": 0, "magnetic_order": "none"}, "notes_on_the_results": {"notes": ["VASP then ran HSE06 on two of the defect's structures and on the perfect cell, with the atoms held. Those are the states that were stable in r²SCAN or might become so, and the hybrid hasn't tested any other charge. The valence-band top is the perfect cell's highest level, moved by r²SCAN's step from its k-point to the true top, and the gap of 1.5 eV is HSE06's by our DFT code.", "As the Fermi level rises through the gap, the defect's charge goes from +1 to 0. (+1/0) lies 0.57 eV above the valence-band top and 0.88 eV below the conduction-band bottom. No negative state was found to be stable in the gap.", "Counting from the valence-band top, the study from r²SCAN's energies, in the same gap, has (+1/0) at 1.05 eV.", "At a charge of +1, it has 3 O at 1.84 to 1.93 Å. At a charge of 0, with one unpaired electron and 45% of the atoms' spin on one V, it has 3 O at 1.84 to 1.94 Å.", "At a charge of 0, HSE06 leaves a force of 1.0 eV/Å, net of any in the perfect cell, on an atom, so that state might gain up to some tenths of an eV by relaxing."]}, "run_times": {"this_property": ["Our DFT code, r²SCAN single point (10 atoms, 98 k-points): 5 s on 4 vCPUs (AMD EPYC).", "Our DFT code, HSE06 single point with band energies (10 atoms, 196 k-points, bands at 6 k-points): 85 s on 16 vCPUs (AMD EPYC).", "Our DFT code, r²SCAN single point with band energies (10 atoms, 200 k-points, bands at 4 k-points): 5 s on 4 vCPUs (AMD EPYC).", "Our DFT code, r²SCAN DFPT Γ-point phonons, permittivity and Born charges with their ground state (10 atoms, 432 k-points, further k-points of its own for the field's response): 3.4 min on 4 vCPUs (Intel Xeon Platinum 8259CL).", "pydefect, finite-size charge corrections, 15 runs: 2 to 3 s each on 4 vCPUs (AMD EPYC), summing to 39 s.", "Its runs, timed or not, include those on the perfect crystal, and the semilocal search for the defect's structures."]}}